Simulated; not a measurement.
{"formula": "Fe5(PO4)4", "space_group": "P-1", "property": "a calculation that gave no result", "of": {"calculation": "a slab", "settings": {"faces": 3, "most_electrons": 3000, "hybrid_electrons": 1650, "states": true, "thickness": 12, "hybrid": true}, "face": "(0 1 0)", "cut": "2 of 2"}, "method": {"name": "a slab, for the crystal as relaxed in r²SCAN+U (U = 2.5 eV on Fe)", "program": "dft"}, "notes": ["The remaining notes are on the crystal's structure and ground state.", "In our tests on oxides, the gap in r²SCAN with a U missed measured ones by 0.5 eV on average, and was about as often too wide as too narrow.", "r²SCAN+U can choose the wrong magnetic order, or give one to a crystal that really has none."], "caution": "Some of these results are doubtful; see the notes after them.", "structure": {"cell": {"a": 5.126, "b": 7.943, "c": 8.26, "alpha": 111.87, "beta": 91.4, "gamma": 101.01}, "sites": [["Fe", "1a", 0, 0, 0], ["Fe", "2i", 0.1069, 0.2432, 0.7712], ["Fe", "2i", 0.3506, 0.5827, 0.3339], ["P", "2i", 0.1444, 0.2029, 0.4316], ["P", "2i", 0.3615, 0.6949, 0.9791], ["O", "2i", 0.0634, 0.0194, 0.2705], ["O", "2i", 0.0877, 0.751, 0.4564], ["O", "2i", 0.2147, 0.6626, 0.1329], ["O", "2i", 0.2349, 0.8208, 0.9198], ["O", "2i", 0.2759, 0.3556, 0.3752], ["O", "2i", 0.3328, 0.502, 0.8288], ["O", "2i", 0.3363, 0.2243, 0.9588], ["O", "2i", 0.34, 0.1806, 0.5675]], "relaxed_in": "r²SCAN+U (U = 2.5 eV on Fe)", "starting_structure": "a calculated one from the Materials Project"}, "ground_state": {"method": "r²SCAN+U", "program": "dft", "energy_above_hull_meV_per_atom": 20, "magnetic_order": "antiferromagnetic"}, "notes_on_the_results": {"notes": ["Those differ slightly, which adds to the error of any difference between the runs, and can by itself fail a check.", "The slab of (0 1 0) gave no values. A run needed more time or memory than it was given."]}, "run_times": {"this_calculation": ["The learned potential PET-OMat, first guess at the structure, which DFT may not use (50 atoms): 14 s on 4 vCPUs (Intel Xeon).", "The learned potential PET-OMat, screening and relaxations of candidate slabs, 8 runs: from 9 s (at most 96 atoms) to 27 min (at most 200 atoms, 13 faces) on 16 vCPUs, summing to 57 min.", "r²SCAN+U single point, with its SCF unconverged, 2 runs (150 atoms, 6 k-points, spin-polarised, cell with vacuum): 62 to 75 min each on 32 vCPUs (AMD EPYC).", "r²SCAN+U single point, out of memory (150 atoms, 6 k-points, spin-polarised, cell with vacuum): 10 s on 32 vCPUs (AMD EPYC).", "r²SCAN+U relaxation in a fixed cell, with its SCF unconverged, 2 runs (200 atoms, 2 k-points, spin-polarised, cell with vacuum): 34 to 54 min each on 32 vCPUs (AMD EPYC).", "r²SCAN+U relaxation in a fixed cell, with its SCF unconverged (100 atoms, 4 k-points, spin-polarised, cell with vacuum): 16 min on 16 vCPUs (AMD EPYC).", "r²SCAN+U relaxation in a fixed cell, out of memory (200 atoms, 2 k-points, spin-polarised, cell with vacuum): 16 s on 32 vCPUs (AMD EPYC).", "r²SCAN+U single point, 7 runs (spin-polarised): from 26 s (50 atoms, 24 k-points) to 13 min (150 atoms, 6 k-points, cell with vacuum) on 16 vCPUs (AMD EPYC), summing to 27 min.", "r²SCAN+U single point, unfinished (150 atoms, 42 k-points, spin-polarised, cell with vacuum): 43 min on 32 vCPUs (AMD EPYC).", "r²SCAN+U relaxation in a fixed cell (100 atoms, 4 k-points, spin-polarised, cell with vacuum, 7 steps): 2.1 h on 32 vCPUs (AMD EPYC).", "r²SCAN+U relaxation in a fixed cell, 3 runs (spin-polarised): from 74 s (50 atoms, 24 k-points, 7 steps) to 15 min (150 atoms, 9 k-points, cell with vacuum, 8 steps) on 16 vCPUs (AMD EPYC), summing to 21 min.", "r²SCAN+U single point with band energies, 2 runs (spin-polarised): 22 s (50 atoms, 18 k-points, bands at 1 k-point) and 10 min (150 atoms, 12 k-points, bands at 14 k-points, cell with vacuum) on 16 vCPUs (AMD EPYC).", "HSE06 single point with band energies (50 atoms, 18 k-points, bands at 4 k-points, spin-polarised): 2.9 min on 32 vCPUs (Intel Xeon).", "HSE06 single point, with its SCF unconverged, 2 runs (100 atoms, 4 k-points, spin-polarised, cell with vacuum): 28 to 36 min each on 32 vCPUs (AMD EPYC).", "Together these used 282 vCPU-hours."]}}